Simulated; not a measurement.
{"material": "amorphous SiO₂/largely crystalline HfO₂ with an oxide layer of Mo, at 10.9×10¹⁴ cations/cm²", "family": "thinner and thicker dipole layers between amorphous silica and largely crystalline hafnia", "design": {"dopant": "Mo", "codopant": null, "share": 50, "cations": 12}, "added_cations_1e14_per_cm2": {"Mo": 10.88}, "method": "Learned potentials made this structure. NEP89 quenched the two films, and PET-MAD relaxed them, and then, with every mass set to 25 u, melted the middle of the stack at 5000 K, held it at 3200 K for 4.5 ps, cooled it to 1400 K in 9 ps and then to 100 K, and relaxed it. r²SCAN at 500 eV (PAW, Γ point, dipole correction) then relaxed it for up to 12 steps, towards 0.12 eV/Å. Atoms tagged 0 stayed where the potentials put them, and those tagged 2 moved as one body. The undoped stacks' and crystalline oxides' values were calculated beforehand in the DFT code, with the same PAW files. A threshold shift is the vacuum step of a blank, which is the same stack with a layer of HfO₂, less this stack's. The blank's layer has as many cations as this one. What HSE06 adds to the blank is taken from a blank with eight. No cell was tested for whether bonds still join the silica to the hafnia.", "check_against_measurements": "At this dose the method failed its check. With La, Al and Y, mean shifts from the blank were 0.37 V off, where predicting no shift gives 0.29, though the three came out in the measured order. From the stack with no layer, which wasn't the check's zero, they were 0.20 V off. The measured values were interpolated or scaled from other doses, and the other elements and quantities are unchecked at this one. No measured shift was compared for Mo.", "limits": "There is no silicon channel, gate metal or fixed charge, and the layer was put at the interface by hand. The potentials have no explicit long-range electrostatics. PET-MAD's energies favour large dipoles more than r²SCAN's do, so it probably exaggerates differences between layers. The slab's free faces can set its gap. The melt's height is fixed by an assumed volume for each oxide, which the added thickness mostly repeats.", "note": "This is one small glass. Its step scatters from glass to glass by 0.6 to 1.2 V, depending on the layer, so only the mean of many is a prediction. A state's shares are as the DFT code divides it among the atoms, and another division would give other shares.", "zero_of_the_shifts": "The blank only adds HfO₂ to HfO₂, which should shift nothing, yet its vacuum step lies 0.41 ± 0.05 V from that of the stack with no layer, for an unknown cause. So the zero of these shifts is unsure by about that much, and those from the blank were mostly more negative than the measured ones.", "threshold_shift_of_all_cells_V": {"mean": -0.455, "standard_error": 0.092, "cells": 126, "mean_from_the_stack_with_no_layer": -0.041}, "r2SCAN": {"vacuum_step_hafnia_less_silica_eV": -0.915, "slab_gap_eV": 2.225, "highest_filled_state_shares": {"O": 0.95, "Si": 0.0, "Hf": 0.05, "Mo": 0.0}, "lowest_empty_state_shares": {"O": 0.35, "Si": 0.0, "Hf": 0.02, "Mo": 0.62}, "threshold_shift_V": -0.431, "largest_force_left_eV_per_angstrom": 0.799, "dopants": {"Mo": {"effective_coordination_number": 4.1, "oxygen_bond_angstrom": 1.792, "share_of_its_oxygens_on_Si": 0.2, "share_of_its_oxygens_on_Hf": 0.42}}, "Si_O_Si_bridges": 43, "oxygens_on_one_Si": 10, "O_O_bonds": 0}, "HSE06_on_that_structure": {"vacuum_step_hafnia_less_silica_eV": -0.952, "slab_gap_eV": 3.249}, "structure_from_the_learned_potentials": {"cell_angstrom": [10.5, 10.5, 33.0], "elements": "O Si Si Si O O O Si O O O O O O O Si O O Si Si O O Si O O Si O O Si O Si O Si O Si O O O Si O O O O O Si Si O O O Si O O O O Si O O Si O O O O O Si O Si O Si Si Si O O O O Hf O O O Hf Hf O Hf O Hf Hf O O Hf O O O O Hf O O O O Hf Hf O O O Hf O O Hf O O O O Hf O Hf Hf O O Hf Hf Hf O O O O O O O O O Hf O O Hf Hf Hf Hf O O O O Hf O O O O O Mo Mo O O O Mo O O Mo O O O O O O Mo O Mo O O Mo O O O Mo O O O O O Mo Mo O O O O O O O O Mo O O O Mo O O", "tags": "000101011001010100111011011100010111100000010000100101010111101011000101121212111112222212121112122222221121222112121211212212111121221211222111111111111111111111111111111111111111111111111111", "positions_angstrom": [[7.743, 0.365, 5.624], [9.655, 6.299, 8.243], [7.18, 1.645, 6.5], [8.716, 6.322, 11.128], [1.966, 5.513, 5.826], [2.228, 3.594, 9.564], [10.245, 7.582, 7.458], [1.989, 9.058, 10.355], [0.69, 9.973, 10.816], [6.762, 8.245, 5.43], [7.498, 1.3, 8.077], [8.717, 9.414, 12.093], [8.402, 5.485, 7.593], [4.256, 7.114, 12.201], [0.429, 5.288, 8.165], [10.256, 9.903, 12.174], [3.124, 0.401, 6.851], [3.268, 7.054, 7.589], [0.811, 7.305, 12.408], [3.55, 2.983, 11.788], [5.914, 5.099, 11.758], [9.973, 4.476, 5.873], [4.526, 5.808, 11.302], [4.633, 6.356, 9.774], [5.882, 6.712, 7.417], [9.606, 2.291, 12.0], [7.458, 7.342, 11.302], [7.252, 9.893, 10.111], [1.796, 0.036, 7.721], [5.55, 1.588, 6.3], [4.544, 6.226, 8.175], [1.556, 7.572, 10.958], [3.195, 3.532, 8.267], [9.335, 6.771, 9.715], [2.466, 2.732, 14.773], [3.795, 9.286, 13.667], [7.78, 2.873, 15.063], [1.057, 1.199, 8.615], [6.973, 10.341, 8.626], [4.412, 6.795, 5.291], [4.245, 4.676, 7.793], [9.366, 8.758, 5.439], [4.045, 2.17, 8.376], [9.624, 3.391, 13.178], [7.913, 9.271, 6.019], [8.308, 4.665, 6.195], [7.144, 5.593, 5.392], [2.264, 9.379, 8.766], [5.146, 2.638, 11.544], [2.872, 6.86, 6.011], [5.365, 10.351, 8.268], [3.445, 4.611, 11.494], [7.734, 9.245, 7.668], [3.417, 9.362, 11.082], [6.051, 6.814, 5.806], [0.042, 2.548, 10.696], [7.751, 3.126, 6.169], [7.329, 8.955, 11.425], [0.524, 8.778, 13.075], [1.704, 6.434, 13.46], [8.031, 2.215, 11.485], [1.903, 3.441, 7.255], [2.825, 1.473, 18.013], [0.908, 4.65, 6.732], [0.892, 2.44, 14.809], [4.362, 8.729, 12.24], [0.64, 10.018, 6.75], [0.274, 8.526, 6.258], [4.538, 0.976, 7.418], [1.434, 2.195, 9.94], [1.712, 7.989, 5.621], [10.131, 0.915, 12.704], [4.191, 3.867, 18.783], [2.254, 5.765, 25.888], [7.529, 4.143, 22.479], [10.227, 2.27, 25.682], [6.538, 3.576, 9.425], [2.255, 9.266, 25.891], [4.82, 2.394, 23.586], [2.159, 7.367, 22.288], [3.386, 0.838, 23.012], [10.125, 5.782, 23.588], [3.429, 8.631, 21.057], [3.72, 9.264, 27.288], [6.385, 0.522, 26.187], [7.5, 2.273, 25.889], [4.972, 5.771, 25.704], [6.385, 7.52, 26.187], [9.169, 7.63, 23.509], [5.015, 0.518, 27.661], [0.915, 3.994, 24.034], [7.831, 4.022, 27.705], [10.087, 2.34, 23.462], [7.016, 3.91, 20.338], [8.922, 3.998, 23.92], [7.497, 9.271, 25.892], [1.284, 9.255, 22.646], [3.72, 2.264, 27.289], [8.977, 2.27, 27.269], [10.27, 7.52, 27.636], [7.829, 0.523, 27.704], [10.226, 5.769, 25.682], [3.719, 5.765, 27.286], [4.972, 9.27, 25.705], [3.595, 4.102, 24.011], [9.723, 9.59, 23.477], [2.572, 7.514, 27.705], [8.543, 0.896, 23.597], [2.572, 4.015, 27.704], [5.016, 7.516, 27.662], [1.141, 0.515, 26.169], [10.276, 0.592, 21.962], [10.076, 10.428, 20.072], [1.14, 4.015, 26.167], [1.152, 7.18, 24.05], [2.572, 0.514, 27.709], [8.003, 7.546, 21.702], [8.977, 5.769, 27.269], [5.071, 4.574, 20.456], [7.998, 0.428, 20.625], [10.271, 4.016, 27.637], [3.018, 7.952, 18.474], [10.268, 0.52, 27.637], [5.016, 4.018, 27.663], [8.734, 5.713, 22.023], [4.973, 2.272, 25.706], [5.864, 0.536, 24.091], [7.665, 2.132, 18.417], [5.336, 9.06, 23.489], [6.253, 7.379, 24.081], [2.255, 2.264, 25.891], [4.826, 5.843, 23.612], [1.14, 7.516, 26.167], [8.976, 9.269, 27.269], [2.319, 4.121, 22.48], [7.499, 5.77, 25.89], [1.73, 0.25, 20.448], [5.551, 10.374, 21.754], [7.83, 7.519, 27.703], [6.385, 4.02, 26.188], [10.226, 9.27, 25.682], [0.381, 9.33, 18.478], [8.07, 4.551, 17.999], [6.483, 2.301, 22.348], [1.871, 7.002, 16.31], [4.399, 0.042, 14.929], [7.118, 0.57, 22.136], [6.078, 5.53, 22.048], [9.925, 1.821, 19.4], [3.804, 7.709, 23.526], [4.369, 2.12, 18.261], [3.176, 1.402, 15.363], [3.529, 5.754, 21.856], [1.292, 7.784, 18.611], [5.048, 1.351, 19.604], [9.443, 8.835, 21.188], [5.909, 9.199, 12.154], [9.507, 2.3, 16.636], [5.826, 0.701, 14.308], [8.983, 2.913, 21.578], [6.769, 3.558, 11.069], [0.767, 0.654, 24.08], [9.706, 3.246, 15.109], [9.924, 4.492, 19.619], [8.104, 7.073, 16.882], [4.793, 8.079, 19.996], [1.207, 7.498, 20.314], [8.111, 6.981, 19.658], [3.146, 2.917, 13.339], [2.547, 6.016, 15.083], [9.905, 6.54, 12.21], [1.35, 2.364, 22.153], [0.114, 6.457, 18.028], [5.507, 9.179, 18.953], [8.275, 4.777, 11.112], [8.728, 6.198, 18.163], [8.793, 3.222, 19.683], [6.123, 4.049, 24.071], [2.631, 4.184, 15.54], [4.094, 3.232, 21.689], [5.009, 6.358, 19.472], [9.996, 4.837, 15.598], [7.72, 0.215, 16.392], [7.533, 9.337, 22.916], [5.573, 2.035, 16.775], [7.471, 1.849, 16.638], [5.968, 7.997, 21.444], [4.759, 9.706, 16.342], [2.582, 1.826, 11.098], [1.82, 0.481, 22.19], [4.149, 6.473, 14.967], [1.009, 5.625, 22.067]]}, "structure_after_r2SCAN": {"cell_angstrom": [10.5, 10.5, 33.0], "elements": "O Si Si Si O O O Si O O O O O O O Si O O Si Si O O Si O O Si O O Si O Si O Si O Si O O O Si O O O O O Si Si O O O Si O O O O Si O O Si O O O O O Si O Si O Si Si Si O O O O Hf O O O Hf Hf O Hf O Hf Hf O O Hf O O O O Hf O O O O Hf Hf O O O Hf O O Hf O O O O Hf O Hf Hf O O Hf Hf Hf O O O O O O O O O Hf O O Hf Hf Hf Hf O O O O Hf O O O O O Mo Mo O O O Mo O O Mo O O O O O O Mo O Mo O O Mo O O O Mo O O O O O Mo Mo O O O O O O O O Mo O O O Mo O O", "tags": "000101011001010100111011011100010111100000010000100101010111101011000101121212111112222212121112122222221121222112121211212212111121221211222111111111111111111111111111111111111111111111111111", "positions_angstrom": [[7.743, 0.365, 5.624], [9.655, 6.299, 8.243], [7.18, 1.645, 6.5], [8.752, 6.367, 11.143], [1.966, 5.513, 5.826], [2.253, 3.606, 9.575], [10.245, 7.582, 7.458], [2.005, 9.082, 10.367], [0.717, 10.02, 10.822], [6.762, 8.245, 5.43], [7.498, 1.3, 8.077], [8.743, 9.442, 12.083], [8.402, 5.485, 7.593], [4.275, 7.153, 12.214], [0.429, 5.288, 8.165], [10.273, 9.945, 12.176], [3.124, 0.401, 6.851], [3.268, 7.054, 7.589], [0.84, 7.358, 12.439], [3.642, 2.974, 11.747], [5.925, 5.122, 11.714], [9.973, 4.476, 5.873], [4.517, 5.829, 11.323], [4.593, 6.345, 9.779], [5.882, 6.712, 7.417], [9.606, 2.33, 11.989], [7.486, 7.374, 11.292], [7.28, 9.918, 10.107], [1.796, 0.036, 7.721], [5.55, 1.588, 6.3], [4.544, 6.226, 8.175], [1.574, 7.607, 10.979], [3.195, 3.532, 8.267], [9.36, 6.786, 9.714], [2.865, 2.738, 14.748], [3.902, 9.398, 13.692], [8.256, 2.683, 15.299], [1.057, 1.199, 8.615], [6.973, 10.341, 8.626], [4.412, 6.795, 5.291], [4.245, 4.676, 7.793], [9.366, 8.758, 5.439], [4.045, 2.17, 8.376], [9.758, 3.419, 13.182], [7.913, 9.271, 6.019], [8.308, 4.665, 6.195], [7.144, 5.593, 5.392], [2.264, 9.379, 8.766], [5.174, 2.704, 11.228], [2.872, 6.86, 6.011], [5.365, 10.351, 8.268], [3.452, 4.618, 11.596], [7.734, 9.245, 7.668], [3.423, 9.398, 11.107], [6.051, 6.814, 5.806], [0.037, 2.569, 10.674], [7.751, 3.126, 6.169], [7.358, 8.981, 11.419], [0.553, 8.841, 13.083], [1.742, 6.514, 13.493], [8.036, 2.287, 11.493], [1.903, 3.441, 7.255], [3.77, 0.435, 18.333], [0.908, 4.65, 6.732], [1.294, 2.458, 14.561], [4.391, 8.779, 12.261], [0.64, 10.018, 6.75], [0.274, 8.526, 6.258], [4.538, 0.976, 7.418], [1.44, 2.203, 9.95], [1.712, 7.989, 5.621], [10.111, 0.953, 12.707], [4.948, 2.756, 19.465], [3.408, 4.555, 26.388], [8.663, 2.951, 22.945], [11.381, 1.06, 26.181], [6.699, 3.748, 9.299], [3.409, 8.056, 26.391], [5.974, 1.193, 24.091], [3.246, 6.135, 22.656], [4.524, -0.353, 23.492], [11.266, 4.575, 24.078], [4.468, 7.293, 21.275], [4.874, 8.055, 27.788], [7.539, -0.688, 26.686], [8.654, 1.063, 26.389], [6.126, 4.561, 26.204], [7.539, 6.31, 26.687], [10.313, 6.413, 24.022], [6.169, -0.692, 28.161], [2.054, 2.778, 24.539], [8.985, 2.812, 28.205], [11.215, 1.124, 23.951], [8.031, 2.667, 20.79], [10.052, 2.779, 24.39], [8.651, 8.061, 26.391], [2.426, 8.037, 23.121], [4.874, 1.054, 27.788], [10.131, 1.06, 27.769], [11.423, 6.31, 28.136], [8.983, -0.687, 28.204], [11.38, 4.559, 26.181], [4.873, 4.555, 27.786], [6.126, 8.06, 26.205], [4.728, 2.91, 24.539], [10.87, 8.365, 23.954], [3.726, 6.304, 28.204], [9.681, -0.332, 24.084], [3.726, 2.805, 28.204], [6.17, 6.306, 28.161], [2.294, -0.695, 26.669], [11.411, -0.595, 22.47], [11.19, 9.244, 20.566], [2.294, 2.805, 26.666], [2.338, 5.937, 24.496], [3.726, -0.696, 28.209], [9.136, 6.35, 22.194], [10.131, 4.559, 27.769], [6.113, 3.385, 20.987], [9.103, -0.748, 21.089], [11.425, 2.806, 28.137], [3.689, 6.493, 18.405], [11.422, -0.69, 28.137], [6.17, 2.808, 28.162], [9.857, 4.517, 22.509], [6.127, 1.062, 26.205], [7.011, -0.663, 24.581], [8.788, 1.35, 18.629], [6.49, 7.855, 24.005], [7.371, 6.159, 24.591], [3.409, 1.054, 26.39], [5.947, 4.656, 24.115], [2.294, 6.306, 26.666], [10.13, 8.059, 27.769], [3.45, 2.9, 23.013], [8.653, 4.56, 26.389], [2.857, -0.963, 20.966], [6.679, 9.177, 22.229], [8.984, 6.309, 28.203], [7.539, 2.81, 26.687], [11.379, 8.06, 26.181], [1.3, 8.149, 18.982], [8.542, 3.987, 17.974], [7.644, 1.085, 22.857], [1.911, 6.815, 16.406], [4.675, 0.084, 14.951], [8.25, -0.641, 22.635], [7.183, 4.327, 22.539], [11.003, 0.572, 19.827], [4.956, 6.559, 23.858], [5.26, 1.162, 18.656], [3.551, 1.514, 15.546], [4.643, 4.516, 22.342], [2.104, 6.529, 18.983], [6.082, 0.273, 19.839], [10.58, 7.653, 21.749], [5.938, 9.228, 12.138], [10.206, 2.122, 16.571], [6.045, 0.775, 14.266], [10.12, 1.716, 22.036], [6.816, 3.641, 10.955], [1.927, -0.555, 24.578], [10.107, 3.152, 15.054], [10.608, 3.266, 19.772], [8.968, 6.6, 17.448], [5.996, 6.859, 20.477], [2.231, 6.201, 20.706], [9.013, 5.897, 20.171], [3.61, 2.712, 13.323], [2.663, 6.07, 15.081], [9.931, 6.602, 12.227], [2.469, 1.164, 22.638], [0.892, 5.29, 18.339], [6.527, 7.892, 19.28], [8.325, 4.824, 11.162], [9.447, 5.361, 18.481], [9.764, 1.879, 20.139], [7.272, 2.859, 24.56], [2.984, 4.237, 15.397], [5.254, 2.008, 22.252], [6.086, 5.159, 19.931], [10.403, 4.72, 15.591], [8.427, 0.023, 16.162], [8.658, 8.132, 23.416], [6.453, 1.566, 17.228], [8.296, 1.55, 16.805], [7.101, 6.831, 21.965], [5.208, 9.681, 16.261], [2.564, 1.865, 11.137], [2.942, -0.715, 22.708], [4.19, 6.732, 15.026], [2.118, 4.372, 22.531]]}, "run_times": ["melt and quench of 2 cells with the learned potential PET-MAD, 64 runs (192 atoms): 2,609 to 7,186 s each on 4 vCPUs (AMD EPYC, Intel Xeon).", "r²SCAN relaxation, 127 runs (192 atoms): 134 to 1,825 s each on 16 vCPUs (AMD EPYC, Intel Xeon).", "HSE06 single point, 4 runs (192 atoms): 673 to 874 s each on 16 vCPUs (AMD EPYC)."]}